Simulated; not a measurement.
{"material": "AuSn with Cu on 5 of 10 Au sites and Bi on 5 of 10 Sn sites", "family": "alloyed compounds of solder joints and wire bonds", "design": {"compound": "AuSn", "pad_additive": "Cu", "pad_percent": 50, "solder_additive": "Bi", "solder_percent": 50}, "formula": "AuCuSnBi", "started_from": "a measured structure of the plain compound (Zeitschrift für Physikalische Chemie, Abteilung B: Chemie der Elementarprozesse, Aufbau der Materie 14, 91, 1931; Crystallography Open Database 1510301)", "space_group_of_that_start": "P6_3/mmc", "method": "r²SCAN, at 0 K, with the cell and atoms relaxed and without spin–orbit coupling", "check_against_measurements": {"summary": "For plain compounds the change of volume passed its check against diffraction, where differences between two missed by 1.6 percentage points (root mean square, 106 crystals), or 2.1 for those of Fe and Co (19). So did an additive's effect on it in alloys without Fe or Co, missing by 0.8 in 10 series. The heat was compared with calorimetry on 52 crystals, and on 11 additions, whose effects it missed by 3.7 kJ for each mole of atoms, against a bar of 2.5, and the energy above rivals is unchecked.", "properties": {"change of volume": {"bar": "missed, with an error in an additive's effect of 1.01 percentage points in alloys with Fe or Co, the only ones that missed, against a bar of 1 and 1.7 for predicting no change", "least_change_taken_as_resolved": "2.2 percentage points"}, "heat of reaction": {"bar": "missed, with an error in a change of 11 kJ for each mole of atoms, against a bar of 8 and 27 for predicting no change", "least_change_taken_as_resolved": "11.1 kJ/mol of atoms"}}}, "warnings": "The compound is in the lowest of the ordered structures that were tried, which isn't always the one that is known, and it may form only when hot or under pressure. Most measured compounds of Cu, Ni, Fe and Co give out more heat than is calculated, so a positive heat needn't mean that one doesn't form. The rivals are the elements and a list of binary compounds, calculated in the same way, with no solid solutions or ternary compounds. Phonons aren't tested.", "volume_change_on_forming_from_the_solid_elements_percent": -5.18, "heat_of_formation_kJ_per_mole_of_atoms": -3.94, "energy_above_its_rivals_kJ_per_mole_of_atoms": 5.36, "rivals_lowest_mixture_by_shares_of_the_atoms": {"Cu": 0.25, "Bi": 0.25, "AuSn": 0.5}, "largest_move_of_an_atom_on_relaxing_angstrom": 0.19, "largest_strain_of_the_cells_shape_percent": 3.6, "passes_the_test_of_stability": false, "test_of_stability": "On relaxing, no atom moves by over 0.6 Å and the cell's shape strains by at most 12%. The crystal also lies at most 5 kJ for each mole of atoms above its rivals, or, if the compound without additives already lies above its own rivals, at most 5 kJ more than that.", "volume_cubic_angstrom_per_atom": 22.141, "density_g_per_cm3": 11.029, "structure_before_relaxing": {"cell_angstrom": [[6.9826, 0.0, 0.0], [0.0, 7.4545, 0.0], [-0.3508, -3.7273, 8.4728]], "symbols": ["Au", "Cu", "Bi", "Bi", "Au", "Cu", "Sn", "Bi", "Au", "Cu", "Sn", "Sn", "Au", "Cu", "Bi", "Sn", "Au", "Cu", "Sn", "Bi"], "fractional_positions": [[0.8, 0.4, 0.8], [0.5, 0.5, -0.0], [0.45, 0.18333, 0.7], [0.15, 0.61667, 0.9], [0.6, 0.8, 0.6], [0.3, 0.9, 0.8], [0.25, 0.58333, 0.5], [0.95, 0.01667, 0.7], [0.0, 0.0, 0.0], [0.7, 0.1, 0.2], [0.65, 0.78333, 0.9], [0.35, 0.21667, 0.1], [0.4, 0.2, 0.4], [0.1, 0.3, 0.6], [0.05, 0.98333, 0.3], [0.75, 0.41667, 0.5], [0.2, 0.6, 0.2], [0.9, 0.7, 0.4], [0.85, 0.38333, 0.1], [0.55, 0.81667, 0.3]]}, "structure_after_relaxing": {"cell_angstrom": [[6.8705, -0.001, 0.1717], [-0.0009, 7.6266, -0.0129], [-0.1366, -3.8276, 8.4539]], "symbols": ["Au", "Cu", "Bi", "Bi", "Au", "Cu", "Sn", "Bi", "Au", "Cu", "Sn", "Sn", "Au", "Cu", "Bi", "Sn", "Au", "Cu", "Sn", "Bi"], "fractional_positions": [[0.79704, 0.41434, 0.80113], [0.50511, 0.49753, 0.00495], [0.43695, 0.1868, 0.70517], [0.16735, 0.61456, 0.89541], [0.59768, 0.7766, 0.60336], [0.30392, 0.90032, 0.80429], [0.23371, 0.59116, 0.5115], [0.96307, 0.01233, 0.68768], [-0.00099, 0.01452, 0.00173], [0.69789, 0.10705, 0.19578], [0.63913, 0.79196, 0.91306], [0.36677, 0.20838, 0.08698], [0.40223, 0.22102, 0.39562], [0.09734, 0.3098, 0.59598], [0.03615, 0.98454, 0.30714], [0.76482, 0.40683, 0.48847], [0.19776, 0.57636, 0.20207], [0.89668, 0.6837, 0.3986], [0.83513, 0.38839, 0.10672], [0.56224, 0.81381, 0.29435]]}, "additives_sites": "One ordered arrangement, the lowest that the learned potential PET-MAD found on relaxing candidates. It also gave the starting volume.", "run_times": ["search of arrangements with the learned potential PET-MAD (20 atoms): 89 s on 16 vCPUs (Intel Xeon).", "r²SCAN relaxation of the cell, 2 runs (20 atoms): 591 to 1,962 s each on 16 vCPUs (Intel Xeon).", "r²SCAN bands in the DFT code (20 atoms): 375 s on 16 vCPUs (Intel Xeon)."]}